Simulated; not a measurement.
{"material": "Cu₃Au(111) on RuSi(110) (caesium chloride structure)", "family": "metal films on silicides and a germanide", "design": {"metal": "Cu3Au(111)", "substrate": "RuSi(110)"}, "interface": "Cu₃Au(111) on RuSi(110) (caesium chloride structure)", "metal_structure": "L1₂", "model": "A clean film on a clean face, at 0 K. It is strained to a common cell with at least six of its atoms to a layer, and never to a smaller one or a multiple of that, even where the two lattices match, so it usually meets the face at many different sites. The work of adhesion is the work to part them, or twice the metal's surface energy if that is less. The contact angle follows from it by the Young–Dupré equation.", "method": "r²SCAN+rVV10 with PAW at 450 eV, in the DFT code. The learned potential PET-MAD searched for the face's reconstruction and the film's placing, and DFT relaxed the lowest that it found, with the ceramic's lower half held and the film's outer layers rigid. There is no dipole correction. Each material's crystal and surface energy, and an insulator's band edges, were calculated once beforehand, and aren't among this design's timed runs.", "check_against_measurements": {"summary": "No measurement of wetting was found for these crystals, so the values are unchecked. On insulating oxides and halides, the same method's changes were 0.73 J/m² off, against 0.84 for predicting none.", "properties": {}}, "warnings": ["The film is perfectly ordered, and none of its elements is let gather at a face. Its contact angle is only formal."], "work_of_adhesion_J_per_m2": 3.03, "work_to_part_J_per_m2": 3.03, "work_to_part_before_sides_relax_J_per_m2": 3.17, "work_to_part_by_PET_MAD_J_per_m2": 2.57, "given_back_as_sides_relax_J_per_m2": {"film": 0.1, "ceramic": 0.03}, "contact_angle_degrees": 31, "metal_surface_energy_J_per_m2": 1.63, "ceramic_surface_energy_mean_of_both_faces_J_per_m2": 2.08, "first_layer_above_highest_ceramic_atom_angstrom": 2.12, "first_layer_to_nearest_ceramic_atom": {"Au–Si": {"least_angstrom": 2.55, "mean_angstrom": 2.69, "film_atoms": 4, "film_atoms_near_the_least": 3, "near_means_within_angstrom": 0.35}, "Au–Ru": {"least_angstrom": 2.74, "mean_angstrom": 2.81, "film_atoms": 4, "film_atoms_near_the_least": 4, "near_means_within_angstrom": 0.35}, "Cu–Si": {"least_angstrom": 2.42, "mean_angstrom": 2.57, "film_atoms": 12, "film_atoms_near_the_least": 10, "near_means_within_angstrom": 0.35}, "Cu–Ru": {"least_angstrom": 2.6, "mean_angstrom": 2.7, "film_atoms": 12, "film_atoms_near_the_least": 12, "near_means_within_angstrom": 0.35}}, "in_the_top_angstrom_of_a_cell_of_the_bare_face": "1 Si and 1 Ru", "area_angstrom2": 95.7, "film_principal_strains": [0.0648, -0.0606], "angle_as_laid_between_film_shortest_in_plane_bond_and_face_shortest_repeat_degrees": 11.4, "k_mesh": [5, 2, 1], "crystals": ["RuSi is indexed in Pm-3m, with a = 2.908 Å, as DFT relaxed it. It started from the Materials Project's entry mp-381, which PET-MAD relaxed first.", "Cu₃Au is indexed in Pm-3m, with a = 3.716 Å, as DFT relaxed it. It started from the Crystallography Open Database's entry 9013496, which PET-MAD relaxed first."], "structure_relaxed_by_PET_MAD": {"cell_angstrom": [[-4.113, 2.908, 0.0], [-12.338, -14.541, 0.0], [0.0, 0.0, 25.892]], "elements": ["Si", "Si", "Si", "Si", "Si", "Si", "Si", "Si", "Ru", "Ru", "Ru", "Ru", "Ru", "Ru", "Ru", "Ru", "Si", "Si", "Si", "Si", "Si", "Si", "Si", "Si", "Ru", "Ru", "Ru", "Ru", "Ru", "Ru", "Ru", "Ru", "Si", "Si", "Si", "Si", "Si", "Si", "Si", "Si", "Ru", "Ru", "Ru", "Ru", "Ru", "Ru", "Ru", "Ru", "Si", "Si", "Si", "Si", "Si", "Si", "Si", "Si", "Ru", "Ru", "Ru", "Ru", "Ru", "Ru", "Ru", "Ru", "Cu", "Cu", "Cu", "Cu", "Cu", "Cu", "Cu", "Cu", "Cu", "Cu", "Cu", "Cu", "Au", "Au", "Au", "Au", "Cu", "Cu", "Cu", "Cu", "Cu", "Cu", "Cu", "Cu", "Cu", "Cu", "Cu", "Cu", "Au", "Au", "Au", "Au", "Cu", "Cu", "Cu", "Cu", "Cu", "Cu", "Cu", "Cu", "Cu", "Cu", "Cu", "Cu", "Au", "Au", "Au", "Au", "Cu", "Cu", "Cu", "Cu", "Cu", "Cu", "Cu", "Cu", "Cu", "Cu", "Cu", "Cu", "Au", "Au", "Au", "Au"], "positions_angstrom": [[-14.392, -10.175, 5.5], [-10.279, -7.267, 5.5], [-10.279, -10.175, 5.5], [-6.166, -7.267, 5.5], [-6.166, -1.45, 5.5], [-6.166, -4.359, 5.5], [-14.392, -13.083, 5.5], [-2.054, -1.45, 5.5], [-12.337, -11.634, 5.63], [-8.225, -8.726, 5.63], [-12.337, -8.726, 5.63], [-8.225, -5.818, 5.63], [-4.112, -2.909, 5.63], [-8.225, -2.909, 5.63], [-4.112, 2.907, 5.63], [-4.112, -0.001, 5.63], [-12.338, -10.178, 7.602], [-8.225, -7.27, 7.602], [-12.338, -7.27, 7.602], [-8.225, -4.362, 7.602], [-4.113, -1.454, 7.602], [-4.113, -4.362, 7.602], [-12.338, -13.086, 7.602], [-4.113, 1.454, 7.602], [-14.394, -11.632, 7.602], [-10.282, -8.724, 7.602], [-10.282, -11.632, 7.602], [-10.282, -5.816, 7.602], [-6.169, -2.908, 7.602], [-6.169, -5.816, 7.602], [-2.056, 0.0, 7.602], [-6.169, 0.0, 7.602], [-14.394, -10.183, 9.678], [-10.279, -7.282, 9.693], [-10.287, -10.158, 9.7], [-6.17, -7.273, 9.661], [-6.171, -1.446, 9.687], [-6.17, -4.36, 9.656], [-2.056, 1.452, 9.686], [-2.06, -1.464, 9.695], [-12.347, -11.627, 9.63], [-8.232, -8.728, 9.648], [-12.339, -8.718, 9.636], [-8.217, -5.822, 9.606], [-4.118, -2.901, 9.625], [-8.228, -2.905, 9.609], [0.007, -0.003, 9.618], [-4.111, -0.0, 9.65], [-12.358, -10.128, 11.735], [-8.188, -7.253, 11.785], [-12.367, -7.266, 11.767], [-8.232, -4.372, 11.678], [-4.137, -1.49, 11.807], [-4.12, -4.359, 11.716], [-12.336, -13.111, 11.672], [-4.073, 1.452, 11.733], [-14.4, -11.633, 11.676], [-10.287, -8.714, 11.705], [-10.302, -11.642, 11.645], [-10.232, -5.797, 11.62], [-6.194, -2.926, 11.634], [-6.162, -5.812, 11.623], [-2.019, 0.005, 11.662], [-6.198, -0.008, 11.664], [-6.376, 4.383, 13.985], [-13.716, -7.631, 13.904], [-12.594, -2.71, 13.78], [-7.653, -0.503, 13.891], [-6.926, 1.891, 13.919], [-14.158, -10.179, 13.944], [-12.991, -5.191, 13.961], [-8.089, -3.007, 13.695], [-4.26, 3.057, 13.726], [-15.898, -6.352, 13.95], [-10.609, -4.226, 13.912], [-9.722, 1.02, 13.961], [-4.802, 0.554, 14.026], [-16.323, -8.885, 13.89], [-11.055, -6.824, 14.025], [-10.148, -1.561, 14.068], [-5.433, 2.065, 16.078], [-16.794, -7.433, 16.11], [-11.592, -5.282, 16.117], [-10.618, -0.129, 16.135], [-6.015, -0.471, 16.101], [-4.921, 4.591, 16.102], [-12.228, -7.792, 16.112], [-11.13, -2.747, 16.105], [-7.491, 3.486, 16.148], [-14.732, -8.84, 16.054], [-13.609, -3.747, 16.09], [-8.541, -1.583, 16.105], [-8.073, 0.966, 16.083], [-2.885, 3.125, 16.033], [-14.235, -6.266, 16.08], [-9.014, -4.115, 16.021], [-8.575, 2.411, 18.246], [-15.772, -9.949, 18.246], [-14.744, -4.86, 18.246], [-9.603, -2.678, 18.246], [-3.948, 2.047, 18.246], [-15.258, -7.404, 18.246], [-10.117, -5.223, 18.246], [-9.089, -0.134, 18.246], [-6.518, 0.957, 18.246], [-17.828, -8.495, 18.246], [-12.687, -6.314, 18.246], [-11.659, -1.224, 18.246], [-6.004, 3.501, 18.246], [-13.201, -8.858, 18.246], [-12.173, -3.769, 18.246], [-7.032, -1.588, 18.246], [-6.518, 4.834, 20.392], [-13.715, -7.525, 20.392], [-12.687, -2.436, 20.392], [-7.546, -0.255, 20.392], [-7.032, 2.29, 20.392], [-14.23, -10.07, 20.392], [-13.201, -4.981, 20.392], [-8.06, -2.8, 20.392], [-4.462, 3.38, 20.392], [-15.772, -6.071, 20.392], [-10.631, -3.89, 20.392], [-9.603, 1.199, 20.392], [-4.976, 0.836, 20.392], [-16.286, -8.616, 20.392], [-11.145, -6.435, 20.392], [-10.117, -1.346, 20.392]]}, "structure_relaxed_by_DFT": {"cell_angstrom": [[-4.113, 2.908, 0.0], [-12.338, -14.541, 0.0], [0.0, 0.0, 25.892]], "elements": ["Si", "Si", "Si", "Si", "Si", "Si", "Si", "Si", "Ru", "Ru", "Ru", "Ru", "Ru", "Ru", "Ru", "Ru", "Si", "Si", "Si", "Si", "Si", "Si", "Si", "Si", "Ru", "Ru", "Ru", "Ru", "Ru", "Ru", "Ru", "Ru", "Si", "Si", "Si", "Si", "Si", "Si", "Si", "Si", "Ru", "Ru", "Ru", "Ru", "Ru", "Ru", "Ru", "Ru", "Si", "Si", "Si", "Si", "Si", "Si", "Si", "Si", "Ru", "Ru", "Ru", "Ru", "Ru", "Ru", "Ru", "Ru", "Cu", "Cu", "Cu", "Cu", "Cu", "Cu", "Cu", "Cu", "Cu", "Cu", "Cu", "Cu", "Au", "Au", "Au", "Au", "Cu", "Cu", "Cu", "Cu", "Cu", "Cu", "Cu", "Cu", "Cu", "Cu", "Cu", "Cu", "Au", "Au", "Au", "Au", "Cu", "Cu", "Cu", "Cu", "Cu", "Cu", "Cu", "Cu", "Cu", "Cu", "Cu", "Cu", "Au", "Au", "Au", "Au", "Cu", "Cu", "Cu", "Cu", "Cu", "Cu", "Cu", "Cu", "Cu", "Cu", "Cu", "Cu", "Au", "Au", "Au", "Au"], "positions_angstrom": [[-14.392, -10.175, 5.5], [-10.279, -7.267, 5.5], [-10.279, -10.175, 5.5], [-6.166, -7.267, 5.5], [-6.166, -1.45, 5.5], [-6.166, -4.359, 5.5], [-14.392, -13.083, 5.5], [-2.054, -1.45, 5.5], [-12.337, -11.634, 5.63], [-8.225, -8.726, 5.63], [-12.337, -8.726, 5.63], [-8.225, -5.818, 5.63], [-4.112, -2.909, 5.63], [-8.225, -2.909, 5.63], [-4.112, 2.907, 5.63], [-4.112, -0.001, 5.63], [-12.338, -10.178, 7.602], [-8.225, -7.27, 7.602], [-12.338, -7.27, 7.602], [-8.225, -4.362, 7.602], [-4.113, -1.454, 7.602], [-4.113, -4.362, 7.602], [-12.338, -13.086, 7.602], [-4.113, 1.454, 7.602], [-14.394, -11.632, 7.602], [-10.282, -8.724, 7.602], [-10.282, -11.632, 7.602], [-10.282, -5.816, 7.602], [-6.169, -2.908, 7.602], [-6.169, -5.816, 7.602], [-2.056, 0.0, 7.602], [-6.169, 0.0, 7.602], [-14.392, -10.187, 9.655], [-10.277, -7.286, 9.672], [-10.286, -10.166, 9.682], [-6.167, -7.278, 9.644], [-6.171, -1.453, 9.667], [-6.168, -4.366, 9.632], [-2.053, 1.447, 9.663], [-2.055, -1.465, 9.68], [-12.346, -11.631, 9.619], [-8.229, -8.732, 9.642], [-12.342, -8.72, 9.632], [-8.211, -5.826, 9.598], [-4.116, -2.906, 9.618], [-8.23, -2.908, 9.595], [0.011, -0.01, 9.609], [-4.105, -0.006, 9.645], [-12.36, -10.14, 11.721], [-8.181, -7.269, 11.771], [-12.361, -7.278, 11.763], [-8.224, -4.38, 11.657], [-4.133, -1.497, 11.778], [-4.126, -4.351, 11.716], [-12.337, -13.111, 11.654], [-4.068, 1.433, 11.723], [-14.4, -11.639, 11.653], [-10.288, -8.725, 11.68], [-10.311, -11.653, 11.628], [-10.221, -5.813, 11.603], [-6.205, -2.935, 11.607], [-6.151, -5.818, 11.604], [-2.007, 0.002, 11.647], [-6.197, -0.018, 11.644], [-6.367, 4.381, 13.992], [-13.723, -7.658, 13.895], [-12.611, -2.7, 13.76], [-7.604, -0.514, 13.891], [-6.977, 1.923, 13.892], [-14.157, -10.192, 13.95], [-13.051, -5.178, 13.933], [-8.072, -3.009, 13.67], [-4.236, 3.054, 13.698], [-15.884, -6.338, 13.912], [-10.642, -4.212, 13.911], [-9.666, 1.0, 13.931], [-4.851, 0.575, 13.997], [-16.313, -8.881, 13.847], [-11.099, -6.787, 14.008], [-10.138, -1.57, 14.057], [-5.455, 2.117, 16.021], [-16.807, -7.403, 16.071], [-11.615, -5.269, 16.09], [-10.646, -0.099, 16.08], [-6.012, -0.461, 16.072], [-4.924, 4.632, 16.073], [-12.238, -7.779, 16.083], [-11.169, -2.723, 16.072], [-7.539, 3.507, 16.121], [-14.767, -8.822, 16.031], [-13.617, -3.726, 16.048], [-8.552, -1.553, 16.083], [-8.069, 0.978, 16.06], [-2.907, 3.139, 16.006], [-14.249, -6.255, 16.04], [-9.038, -4.082, 15.978], [-8.582, 2.42, 18.197], [-15.779, -9.939, 18.197], [-14.751, -4.85, 18.197], [-9.61, -2.669, 18.197], [-3.955, 2.057, 18.197], [-15.265, -7.395, 18.197], [-10.124, -5.214, 18.197], [-9.096, -0.124, 18.197], [-6.525, 0.966, 18.197], [-17.835, -8.485, 18.197], [-12.694, -6.304, 18.197], [-11.666, -1.215, 18.197], [-6.011, 3.511, 18.197], [-13.208, -8.849, 18.197], [-12.18, -3.76, 18.197], [-7.04, -1.578, 18.197], [-6.525, 4.844, 20.343], [-13.722, -7.516, 20.343], [-12.694, -2.427, 20.343], [-7.554, -0.246, 20.343], [-7.04, 2.299, 20.343], [-14.237, -10.06, 20.343], [-13.208, -4.971, 20.343], [-8.068, -2.79, 20.343], [-4.469, 3.39, 20.343], [-15.779, -6.062, 20.343], [-10.638, -3.881, 20.343], [-9.61, 1.208, 20.343], [-4.983, 0.845, 20.343], [-16.293, -8.606, 20.343], [-11.152, -6.425, 20.343], [-10.124, -1.336, 20.343]]}, "run_times": ["search of a film's placings with PET-MAD (128 atoms): 70 s on 16 vCPUs (AMD EPYC).", "r²SCAN+rVV10 relaxation of a slab, 5 runs (64 to 128 atoms): 72 to 603 s each on 16 vCPUs (AMD EPYC)."]}